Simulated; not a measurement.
{"material": "amorphous SiO₂/largely crystalline HfO₂ with an oxide layer of 75% Lu and 25% Sn", "family": "dipole layers between amorphous silica and largely crystalline hafnia", "design": {"dopant": "Sn", "codopant": "Lu", "share": 75}, "added_cations_1e14_per_cm2": {"Lu": 5.44, "Sn": 1.81}, "method": "Learned potentials made this structure. NEP89 quenched the two films, and PET-MAD relaxed them, and then, with every mass set to 25 u, melted the middle of the stack at 5000 K, held it at 3200 K for 4.5 ps, cooled it to 1400 K in 9 ps and then to 100 K, and relaxed it. r²SCAN at 500 eV (PAW, Γ point, dipole correction) then relaxed it for up to 12 steps, towards 0.12 eV/Å. Atoms tagged 0 stayed where the potentials put them, and those tagged 2 moved as one body. The undoped stacks' and crystalline oxides' values were calculated beforehand in the DFT code, with the same PAW files. A threshold shift is the vacuum step of a blank, which is the same stack with a layer of HfO₂, less this stack's.", "check_against_measurements": "This method missed its check: for six elements, differences between mean shifts were 0.32 V off, where 0.25 was allowed and predicting no change gives 0.44. That supports a large change's direction, and not its size. The other quantities are unchecked. No measured shift was compared for Lu. No measured shift was compared for Sn.", "limits": "There is no silicon channel, gate metal or fixed charge, and the layer was put at the interface by hand. The potentials have no explicit long-range electrostatics. PET-MAD's energies favour large dipoles more than r²SCAN's do, so it probably exaggerates differences between layers. The slab's free faces can set its gap. The melt's height is fixed by an assumed volume for each oxide, which the added thickness mostly repeats.", "note": "This is one small glass. Its step scatters from glass to glass by 0.6 to 1.2 V, depending on the layer, so only the mean of many is a prediction. A state's shares are as the DFT code divides it among the atoms, and another division would give other shares.", "zero_of_the_shifts": "The blank only adds HfO₂ to HfO₂, which should shift nothing, yet its vacuum step lies 0.26 ± 0.05 V from that of the stack with no layer, for an unknown cause. So the zero of these shifts is unsure by about that much, and those from the blank were mostly more negative than the measured ones.", "threshold_shift_of_all_cells_V": {"mean": -0.332, "standard_error": 0.072, "cells": 120, "mean_from_the_stack_with_no_layer": -0.061}, "r2SCAN": {"vacuum_step_hafnia_less_silica_eV": -1.649, "slab_gap_eV": 2.148, "highest_filled_state_shares": {"O": 0.9, "Si": 0.01, "Hf": 0.02, "Lu": 0.07, "Sn": 0.0}, "lowest_empty_state_shares": {"O": 0.53, "Si": 0.02, "Hf": 0.03, "Lu": 0.02, "Sn": 0.4}, "threshold_shift_V": 0.733, "largest_force_left_eV_per_angstrom": 5.955, "dopants": {"Lu": {"effective_coordination_number": 5.02, "oxygen_bond_angstrom": 2.207, "share_of_its_oxygens_on_Si": 0.58, "share_of_its_oxygens_on_Hf": 0.42}, "Sn": {"effective_coordination_number": 4.35, "oxygen_bond_angstrom": 1.999, "share_of_its_oxygens_on_Si": 0.5, "share_of_its_oxygens_on_Hf": 0.4}}, "Si_O_Si_bridges": 40, "oxygens_on_one_Si": 16, "O_O_bonds": 0}, "structure_from_the_learned_potentials": {"cell_angstrom": [10.5, 10.5, 30.0], "elements": "O O O O O O O O O O Si O O Si O Si O Si Si Si O O Si O Si Si O O O O O O O O O Si Si Si Si O O O O Si Si Si Si O O O O O O Si O Si Si Si O Si Si O O O Si O O O O O O O O O Hf O O Hf O O O O Hf Hf O Hf Hf O O O O O O O Hf Hf Hf O O O Hf O O O O Hf O O O O O Hf Hf O O O O Hf O O O Hf Hf O O Hf Hf O O O Hf O Hf O O Hf Hf O Hf O Hf O O O Lu O O O O Sn Lu O O Lu O Lu O O Lu O O Lu Sn O O", "tags": "111111010110011001101100110001111110100000001100101011010100010101000000212212122222111121121111122112211112221212222211212122112222211111212211111111111111111111111", "positions_angstrom": [[1.626, 5.161, 11.971], [4.592, 9.646, 12.931], [9.283, 9.852, 11.131], [1.094, 0.668, 10.701], [9.598, 5.295, 11.507], [9.601, 0.107, 14.481], [4.453, 9.65, 7.202], [8.555, 7.37, 18.206], [8.537, 1.467, 6.753], [8.236, 7.372, 10.708], [3.091, 4.525, 11.708], [7.376, 3.233, 5.44], [0.946, 4.693, 7.442], [3.61, 4.381, 14.711], [5.96, 0.28, 11.12], [6.876, 3.673, 9.364], [5.668, 2.308, 6.965], [6.084, 10.19, 12.658], [1.424, 2.292, 10.829], [7.638, 4.477, 6.481], [7.409, 4.814, 10.351], [6.998, 2.126, 9.79], [7.037, 1.801, 6.226], [3.736, 7.984, 9.261], [0.116, 0.719, 15.608], [10.336, 10.294, 10.01], [4.227, 7.091, 6.854], [0.634, 2.072, 7.034], [2.06, 8.692, 7.335], [1.419, 10.254, 15.405], [3.883, 4.575, 13.117], [3.787, 5.415, 10.506], [4.761, 5.163, 15.569], [0.263, 2.938, 11.769], [9.659, 7.96, 12.894], [10.15, 5.696, 7.466], [8.608, 8.512, 11.85], [1.544, 3.213, 7.771], [5.978, 0.838, 9.612], [6.539, 0.26, 5.848], [0.088, 8.867, 9.168], [5.784, 6.479, 8.831], [7.687, 3.846, 7.979], [4.573, 2.698, 8.091], [4.007, 8.12, 12.737], [4.583, 6.791, 10.025], [0.469, 8.68, 7.586], [9.09, 5.178, 6.341], [4.888, 7.509, 11.433], [5.279, 3.87, 9.006], [2.42, 8.3, 12.578], [10.352, 9.984, 6.81], [2.849, 2.901, 11.412], [7.919, 7.182, 16.677], [9.738, 0.863, 8.94], [0.189, 4.487, 12.332], [5.798, 6.813, 7.224], [8.679, 5.854, 10.353], [4.536, 1.378, 9.047], [9.944, 0.983, 7.34], [3.575, 8.362, 7.672], [7.254, 9.057, 12.567], [6.461, 5.6, 6.394], [3.743, 2.84, 15.224], [6.073, 9.755, 7.065], [6.362, 0.539, 14.039], [9.519, 5.755, 8.959], [6.605, 8.215, 6.913], [3.15, 3.108, 7.431], [6.627, 10.364, 8.481], [1.504, 2.949, 9.359], [10.481, 7.232, 7.069], [4.805, 1.198, 22.742], [9.96, 7.725, 20.445], [1.303, 7.919, 24.132], [1.3, 9.173, 22.549], [10.092, 10.301, 20.806], [6.552, 5.334, 23.032], [3.021, 7.771, 20.558], [1.305, 6.447, 22.744], [6.551, 3.96, 24.502], [8.299, 9.175, 22.549], [10.052, 5.336, 23.032], [4.804, 2.667, 24.133], [6.343, 0.91, 16.943], [1.307, 3.569, 20.437], [9.921, 0.997, 19.032], [8.284, 2.192, 18.827], [8.302, 6.45, 22.742], [10.213, 5.038, 20.779], [4.738, 10.231, 18.957], [1.306, 3.922, 22.552], [1.692, 4.776, 18.878], [6.506, 10.308, 20.889], [3.125, 6.331, 19.061], [1.271, 8.821, 20.38], [3.074, 1.026, 19.159], [3.054, 1.52, 24.559], [3.052, 3.961, 24.51], [1.449, 10.036, 18.779], [8.304, 3.539, 20.431], [10.048, 1.521, 24.559], [3.054, 6.771, 24.56], [6.454, 5.056, 20.921], [8.194, 10.168, 18.932], [6.591, 6.249, 19.261], [4.944, 7.454, 18.998], [6.552, 9.211, 24.507], [8.303, 1.203, 22.733], [4.803, 6.45, 22.74], [3.021, 10.26, 20.919], [10.05, 0.085, 23.033], [4.784, 3.634, 20.433], [6.551, 6.769, 24.559], [10.052, 6.771, 24.558], [4.809, 9.174, 22.547], [4.8, 3.922, 22.551], [3.052, 0.085, 23.032], [3.18, 5.056, 20.913], [9.756, 0.427, 17.001], [1.302, 1.198, 22.749], [4.817, 8.912, 20.432], [4.804, 7.919, 24.131], [10.024, 2.477, 20.646], [3.053, 9.212, 24.501], [8.302, 2.669, 24.128], [6.492, 1.03, 19.051], [6.554, 2.517, 20.636], [8.303, 3.927, 22.546], [6.557, 1.518, 24.556], [8.302, 7.92, 24.133], [10.051, 3.963, 24.503], [6.555, 0.082, 23.031], [3.024, 2.485, 20.653], [7.108, 8.486, 16.142], [10.167, 6.046, 18.94], [8.366, 8.948, 20.454], [4.934, 4.912, 18.773], [1.302, 2.671, 24.136], [4.449, 7.286, 14.019], [3.053, 5.333, 23.036], [10.048, 9.212, 24.504], [1.256, 7.399, 18.763], [6.765, 7.759, 20.592], [2.042, 8.75, 16.896], [10.284, 4.596, 13.868], [2.14, 4.816, 15.305], [6.624, 6.201, 17.087], [2.999, 1.374, 17.204], [5.961, 4.087, 16.838], [4.493, 0.819, 15.787], [3.951, 9.328, 16.164], [0.976, 7.611, 15.356], [4.907, 7.435, 15.997], [0.465, 2.272, 15.625], [7.762, 10.438, 15.64], [4.802, 2.261, 18.906], [8.274, 4.998, 19.067], [0.788, 8.923, 13.72], [3.191, 6.914, 17.159], [8.839, 6.571, 15.554], [1.814, 3.179, 16.822], [0.208, 5.796, 15.347], [1.161, 2.18, 18.808], [10.477, 5.075, 17.164]]}, "structure_after_r2SCAN": {"cell_angstrom": [10.5, 10.5, 30.0], "elements": "O O O O O O O O O O Si O O Si O Si O Si Si Si O O Si O Si Si O O O O O O O O O Si Si Si Si O O O O Si Si Si Si O O O O O O Si O Si Si Si O Si Si O O O Si O O O O O O O O O Hf O O Hf O O O O Hf Hf O Hf Hf O O O O O O O Hf Hf Hf O O O Hf O O O O Hf O O O O O Hf Hf O O O O Hf O O O Hf Hf O O Hf Hf O O O Hf O Hf O O Hf Hf O Hf O Hf O O O Lu O O O O Sn Lu O O Lu O Lu O O Lu O O Lu Sn O O", "tags": "111111010110011001101100110001111110100000001100101011010100010101000000212212122222111121121111122112211112221212222211212122112222211111212211111111111111111111111", "positions_angstrom": [[1.825, 5.025, 12.052], [4.931, 9.424, 13.158], [9.326, 9.843, 11.112], [1.172, 0.603, 10.653], [9.762, 5.184, 11.439], [10.026, 0.109, 14.13], [4.453, 9.65, 7.202], [8.941, 7.451, 18.006], [8.537, 1.467, 6.753], [8.309, 7.295, 10.705], [3.256, 4.42, 11.599], [7.376, 3.233, 5.44], [0.946, 4.693, 7.442], [4.173, 4.521, 14.427], [5.96, 0.139, 11.08], [6.876, 3.673, 9.364], [5.668, 2.308, 6.965], [6.317, 10.075, 12.563], [1.52, 2.22, 10.789], [7.638, 4.477, 6.481], [7.456, 4.765, 10.387], [6.972, 2.127, 9.838], [7.037, 1.801, 6.226], [3.736, 7.984, 9.261], [0.652, 0.696, 15.18], [10.366, 10.293, 9.979], [4.227, 7.091, 6.854], [0.634, 2.072, 7.034], [2.06, 8.692, 7.335], [1.914, 10.169, 14.988], [4.304, 4.357, 12.846], [3.811, 5.443, 10.456], [5.57, 4.998, 15.231], [0.402, 2.837, 11.794], [9.925, 7.848, 12.7], [10.15, 5.696, 7.466], [8.788, 8.428, 11.776], [1.544, 3.213, 7.771], [5.978, 0.838, 9.612], [6.539, 0.26, 5.848], [0.088, 8.867, 9.168], [5.784, 6.479, 8.831], [7.687, 3.846, 7.979], [4.573, 2.698, 8.091], [4.26, 7.951, 12.673], [4.627, 6.804, 9.981], [0.469, 8.68, 7.586], [9.09, 5.178, 6.341], [5.148, 7.479, 11.353], [5.279, 3.87, 9.006], [2.756, 8.287, 12.277], [10.352, 9.984, 6.81], [2.98, 2.806, 11.309], [8.405, 7.23, 16.413], [9.738, 0.863, 8.94], [0.339, 4.394, 12.297], [5.798, 6.813, 7.224], [8.746, 5.777, 10.37], [4.536, 1.378, 9.047], [9.944, 0.983, 7.34], [3.575, 8.362, 7.672], [7.473, 8.946, 12.588], [6.461, 5.6, 6.394], [4.346, 3.008, 15.214], [6.073, 9.755, 7.065], [6.677, 0.573, 13.812], [9.519, 5.755, 8.959], [6.605, 8.215, 6.913], [3.15, 3.108, 7.431], [6.627, 10.364, 8.481], [1.504, 2.949, 9.359], [10.481, 7.232, 7.069], [5.417, 1.112, 22.269], [10.532, 7.692, 20.035], [1.915, 7.834, 23.659], [1.912, 9.087, 22.076], [10.658, 10.243, 20.297], [7.164, 5.249, 22.558], [3.611, 7.723, 20.11], [1.917, 6.362, 22.271], [7.163, 3.874, 24.029], [8.911, 9.089, 22.076], [10.664, 5.251, 22.558], [5.416, 2.582, 23.66], [6.784, 1.502, 16.379], [1.927, 3.494, 19.972], [10.479, 0.982, 18.615], [8.848, 2.219, 18.371], [8.914, 6.365, 22.268], [10.898, 4.99, 20.279], [5.407, 10.354, 18.544], [1.918, 3.836, 22.079], [2.522, 4.551, 18.363], [7.135, 10.26, 20.421], [3.662, 6.28, 18.624], [1.863, 8.773, 19.942], [3.63, 0.947, 18.614], [3.666, 1.434, 24.086], [3.664, 3.875, 24.037], [2.081, 9.957, 18.306], [8.873, 3.494, 19.995], [10.66, 1.436, 24.086], [3.666, 6.686, 24.086], [7.004, 4.972, 20.432], [8.682, 10.199, 18.417], [7.159, 6.241, 18.82], [5.507, 7.45, 18.497], [7.164, 9.126, 24.034], [8.915, 1.117, 22.26], [5.415, 6.364, 22.267], [3.619, 10.199, 20.415], [10.662, -0.0, 22.559], [5.341, 3.616, 20.022], [7.163, 6.683, 24.085], [10.664, 6.685, 24.084], [5.421, 9.088, 22.074], [5.412, 3.837, 22.078], [3.664, -0.0, 22.558], [3.807, 4.996, 20.457], [10.308, 0.492, 16.591], [1.914, 1.112, 22.276], [5.394, 8.893, 19.963], [5.416, 7.833, 23.658], [10.593, 2.447, 20.199], [3.665, 9.126, 24.027], [8.914, 2.584, 23.655], [7.105, 1.057, 18.669], [7.075, 2.426, 20.18], [8.915, 3.841, 22.073], [7.169, 1.432, 24.083], [8.914, 7.834, 23.66], [10.663, 3.877, 24.03], [7.167, -0.003, 22.558], [3.691, 2.38, 20.106], [7.567, 8.543, 15.91], [10.626, 6.087, 18.587], [8.896, 8.903, 19.937], [5.497, 4.902, 18.273], [1.914, 2.585, 23.663], [4.514, 6.933, 13.878], [3.665, 5.247, 22.563], [10.66, 9.127, 24.031], [1.819, 7.308, 18.343], [7.29, 7.719, 20.192], [2.575, 8.625, 16.462], [10.439, 4.561, 13.839], [2.69, 4.805, 14.991], [7.292, 6.025, 16.695], [3.502, 1.323, 16.701], [5.798, 3.51, 16.71], [4.816, 0.549, 15.186], [4.569, 9.195, 16.013], [1.586, 7.534, 14.908], [5.476, 7.268, 15.732], [1.086, 2.221, 15.087], [8.245, 10.544, 15.339], [5.433, 2.49, 18.176], [8.85, 4.995, 18.697], [1.102, 8.871, 13.344], [3.714, 6.723, 16.715], [9.595, 6.919, 15.468], [2.254, 3.147, 16.479], [0.73, 5.806, 15.09], [1.713, 2.086, 18.392], [11.046, 5.02, 16.873]]}, "run_times": ["melt and quench of 2 cells with the learned potential PET-MAD, 64 runs (165 atoms): 3,863 to 7,156 s each on 4 vCPUs (AMD EPYC).", "r²SCAN relaxation, 128 runs (165 atoms): 141 to 1,082 s each on 16 vCPUs (AMD EPYC, Intel Xeon).", "HSE06 single point, 4 runs (165 atoms): 471 to 678 s each on 16 vCPUs (AMD EPYC)."]}